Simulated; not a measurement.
{"material": "amorphous SiO₂/largely crystalline HfO₂ with an oxide layer of 75% Lu and 25% Dy", "family": "dipole layers between amorphous silica and largely crystalline hafnia", "design": {"dopant": "Dy", "codopant": "Lu", "share": 75}, "added_cations_1e14_per_cm2": {"Dy": 1.81, "Lu": 5.44}, "method": "Learned potentials made this structure. NEP89 quenched the two films, and PET-MAD relaxed them, and then, with every mass set to 25 u, melted the middle of the stack at 5000 K, held it at 3200 K for 4.5 ps, cooled it to 1400 K in 9 ps and then to 100 K, and relaxed it. r²SCAN in our DFT code at 500 eV (PAW, Γ point, dipole correction) then relaxed it for up to 12 steps, towards 0.12 eV/Å. Atoms tagged 0 stayed where the potentials put them, and those tagged 2 moved as one body. The undoped stacks' and crystalline oxides' values were calculated beforehand in our DFT code, with the same PAW files. A threshold shift is the vacuum step of a blank, which is the same stack with a layer of HfO₂, less this stack's. The learned potential is poor for open 4f shells, so it melted Y in place of Dy, and only the DFT relaxation tells the two apart. There Dy is trivalent, with its 4f electrons held in the core, so their levels are left out of the gap.", "check_against_measurements": "This method missed its check: for six elements, differences between mean shifts were 0.32 V off, where 0.25 was allowed and predicting no change gives 0.44. That supports a large change's direction, and not its size. The other quantities are unchecked. Measured with Dy alone, in other stacks: about −0.25 V from a 1 nm cap, of which an unknown share reached the interface (Van Elshocht et al., Journal of Vacuum Science and Technology B 27, 209, 2009). No measured shift was compared for Lu.", "limits": "There is no silicon channel, gate metal or fixed charge, and the layer was put at the interface by hand. The potentials have no explicit long-range electrostatics. PET-MAD's energies favour large dipoles more than r²SCAN's do, so it probably exaggerates differences between layers. The slab's free faces can set its gap. The melt's height is fixed by an assumed volume for each oxide, which the added thickness mostly repeats.", "note": "This is one small glass. Its step scatters from glass to glass by 0.6 to 1.2 V, depending on the layer, so only the mean of many is a prediction. A state's shares are as our DFT code divides it among the atoms, and another division would give other shares.", "caution": "Some of these results are doubtful; see the notes after them.", "zero_of_the_shifts": "The blank only adds HfO₂ to HfO₂, which should shift nothing, yet its vacuum step lies 0.26 ± 0.05 V from that of the stack with no layer, for an unknown cause. So the zero of these shifts is unsure by about that much, and those from the blank were mostly more negative than the measured ones.", "threshold_shift_of_all_cells_V": {"mean": -0.384, "standard_error": 0.072, "cells": 127, "mean_from_the_stack_with_no_layer": -0.117}, "r2SCAN": {"vacuum_step_hafnia_less_silica_eV": -0.724, "slab_gap_eV": 3.818, "highest_filled_state_shares": {"O": 0.91, "Si": 0.0, "Hf": 0.02, "Lu": 0.05, "Dy": 0.01}, "lowest_empty_state_shares": {"O": 0.67, "Si": 0.17, "Hf": 0.02, "Lu": 0.12, "Dy": 0.02}, "threshold_shift_V": -1.101, "largest_force_left_eV_per_angstrom": 0.425, "dopants": {"Dy": {"effective_coordination_number": 5.57, "oxygen_bond_angstrom": 2.3, "share_of_its_oxygens_on_Si": 0.42, "share_of_its_oxygens_on_Hf": 0.5}, "Lu": {"effective_coordination_number": 4.9, "oxygen_bond_angstrom": 2.194, "share_of_its_oxygens_on_Si": 0.5, "share_of_its_oxygens_on_Hf": 0.5}}, "Si_O_Si_bridges": 41, "oxygens_on_one_Si": 14, "O_O_bonds": 0}, "structure_from_the_learned_potentials": {"cell_angstrom": [10.5, 10.5, 29.0], "elements": "O Si O O O O O O Si Si O O O Si O O O Si O O Si O O O Si Si O Si Si Si Si O O O O O O Si Si O Si O Si O O O O O Si Si O O O Si O O O Si O O Si O Si O O Si Si O O O O O Hf O O O Hf O O O O O O O O O Hf O Hf O O O O O O O Hf O O O O O Hf O Hf O O O Hf O Hf Hf Hf O O O Hf O Hf Hf O O O Hf Hf O Hf O Hf O O Hf O O O Hf O Hf Hf Hf O Hf O O O Lu O Lu O Lu Lu Lu O Lu O O O Dy O O O Dy O O", "tags": "11000011000111110101000110110001100010001001010111000100100101010110100021211122221122221212212211122111121222221212111121122122212211111212211111111111111111111111", "positions_angstrom": [[9.679, 1.161, 12.328], [0.577, 1.421, 9.176], [7.84, 9.416, 5.649], [8.157, 5.403, 7.438], [1.144, 0.239, 5.896], [3.814, 4.537, 5.636], [6.73, 8.55, 10.087], [6.891, 0.794, 9.664], [5.002, 1.686, 6.172], [2.759, 5.348, 6.599], [5.724, 2.92, 5.426], [4.949, 4.385, 12.293], [4.591, 10.144, 10.049], [7.401, 0.71, 16.214], [8.243, 9.821, 16.34], [5.684, 7.041, 12.116], [7.448, 3.324, 8.947], [9.625, 6.715, 10.623], [1.737, 1.59, 8.018], [6.592, 0.596, 14.803], [8.158, 5.497, 5.811], [0.932, 2.723, 5.698], [3.029, 6.828, 6.018], [9.338, 5.371, 9.668], [1.921, 7.366, 12.017], [9.995, 9.21, 8.702], [9.875, 8.229, 9.992], [0.243, 2.032, 11.543], [6.322, 9.556, 6.215], [4.019, 7.942, 6.633], [8.679, 4.283, 8.489], [5.039, 5.687, 10.05], [2.357, 8.578, 11.13], [1.177, 5.092, 6.498], [6.14, 9.698, 7.833], [0.122, 8.522, 5.653], [1.47, 9.105, 15.809], [4.744, 5.787, 8.495], [5.435, 4.437, 5.88], [9.903, 0.354, 8.751], [4.701, 5.849, 11.629], [5.652, 0.36, 5.555], [0.051, 3.935, 6.276], [3.082, 6.103, 12.045], [9.838, 3.474, 7.67], [5.251, 2.804, 10.188], [8.956, 8.503, 7.689], [1.34, 0.974, 10.624], [2.538, 9.061, 14.583], [6.272, 2.197, 9.082], [4.578, 7.365, 8.07], [5.369, 8.294, 5.801], [9.338, 4.465, 5.322], [6.99, 7.948, 11.588], [8.583, 6.984, 5.411], [2.973, 9.179, 6.543], [10.289, 2.593, 10.024], [1.333, 9.26, 6.5], [5.412, 1.902, 7.717], [4.002, 8.92, 15.336], [9.041, 8.372, 6.067], [6.67, 0.706, 17.734], [1.845, 1.586, 6.398], [8.276, 6.915, 11.525], [5.596, 4.886, 7.442], [5.351, 2.846, 11.814], [6.031, 9.873, 9.433], [3.397, 1.702, 5.989], [1.026, 3.104, 12.392], [3.217, 5.222, 8.182], [0.969, 8.95, 8.056], [6.674, 5.241, 5.181], [6.458, 7.722, 23.392], [4.164, 4.019, 18.05], [10.415, 5.983, 23.766], [9.302, 6.006, 20.101], [8.097, 9.422, 18.366], [1.332, 2.452, 20.076], [2.356, 9.479, 23.813], [5.161, 9.47, 23.762], [2.675, 4.224, 21.989], [10.456, 4.235, 21.802], [9.326, 2.508, 20.179], [6.87, 4.252, 17.876], [2.357, 5.973, 23.807], [7.931, 0.725, 22.001], [6.457, 0.722, 23.389], [7.603, 9.475, 23.819], [0.23, 4.232, 19.734], [10.462, 0.726, 21.805], [6.59, 9.519, 19.739], [10.407, 2.486, 23.756], [2.681, 0.724, 21.998], [1.945, 7.823, 13.612], [5.212, 7.716, 21.804], [7.934, 7.729, 22.008], [2.739, 5.97, 18.43], [9.328, 7.761, 18.14], [6.692, 7.698, 17.91], [5.204, 4.221, 21.796], [2.351, 2.478, 23.808], [9.169, 0.708, 18.415], [5.301, 0.662, 19.579], [9.32, 9.392, 20.154], [2.678, 2.416, 18.599], [10.464, 7.74, 21.813], [5.645, 2.907, 15.569], [7.928, 4.23, 21.996], [3.795, 5.973, 22.279], [7.598, 2.475, 23.807], [9.046, 5.979, 22.292], [1.207, 4.227, 23.386], [4.341, 4.319, 16.024], [5.21, 0.718, 21.801], [2.816, 10.371, 13.638], [5.16, 5.966, 23.758], [5.403, 7.801, 19.679], [8.57, 5.944, 16.356], [0.204, 7.706, 19.694], [8.104, 5.99, 18.359], [5.156, 2.474, 23.755], [1.664, 4.192, 18.182], [4.036, 7.801, 18.181], [1.213, 7.729, 23.396], [1.208, 0.728, 23.39], [4.057, 5.906, 20.048], [3.797, 9.474, 22.284], [7.603, 5.972, 23.817], [9.041, 2.479, 22.282], [5.799, 5.589, 15.46], [10.413, 9.487, 23.776], [3.792, 2.475, 22.278], [6.56, 2.439, 19.755], [1.406, 0.957, 18.016], [4.124, 9.508, 20.164], [8.141, 2.49, 18.484], [1.342, 5.986, 19.996], [6.453, 4.223, 23.384], [0.203, 0.674, 19.7], [9.05, 9.479, 22.296], [2.682, 7.727, 22.001], [5.494, 4.221, 19.647], [1.312, 9.42, 19.618], [3.377, 6.068, 16.427], [6.763, 2.406, 12.414], [5.108, 7.432, 16.311], [0.617, 5.528, 14.814], [7.756, 0.651, 12.909], [4.254, 1.783, 12.407], [7.45, 4.208, 15.769], [1.848, 4.544, 13.58], [2.502, 9.528, 17.831], [0.51, 6.567, 11.592], [3.114, 0.007, 11.422], [6.56, 5.963, 19.791], [4.054, 2.454, 20.138], [9.331, 4.181, 18.274], [4.43, 1.368, 14.543], [1.354, 7.371, 17.888], [3.961, 0.8, 18.053], [8.196, 2.17, 16.313], [0.049, 7.098, 16.028], [3.096, 3.335, 14.824], [7.211, 9.212, 12.527]]}, "structure_after_r2SCAN": {"cell_angstrom": [10.5, 10.5, 29.0], "elements": "O Si O O O O O O Si Si O O O Si O O O Si O O Si O O O Si Si O Si Si Si Si O O O O O O Si Si O Si O Si O O O O O Si Si O O O Si O O O Si O O Si O Si O O Si Si O O O O O Hf O O O Hf O O O O O O O O O Hf O Hf O O O O O O O Hf O O O O O Hf O Hf O O O Hf O Hf Hf Hf O O O Hf O Hf Hf O O O Hf Hf O Hf O Hf O O Hf O O O Hf O Hf Hf Hf O Hf O O O Lu O Lu O Lu Lu Lu O Lu O O O Dy O O O Dy O O", "tags": "11000011000111110101000110110001100010001001010111000100100101010110100021211122221122221212212211122111121222221212111121122122212211111212211111111111111111111111", "positions_angstrom": [[9.554, 1.343, 12.18], [0.564, 1.441, 9.161], [7.84, 9.416, 5.649], [8.157, 5.403, 7.438], [1.144, 0.239, 5.896], [3.814, 4.537, 5.636], [6.696, 8.412, 9.982], [6.882, 0.763, 9.776], [5.002, 1.686, 6.172], [2.759, 5.348, 6.599], [5.724, 2.92, 5.426], [4.708, 4.341, 12.25], [4.6, 10.086, 9.96], [7.4, 0.408, 15.346], [8.231, 9.525, 15.488], [5.695, 7.0, 12.106], [7.448, 3.324, 8.947], [9.609, 6.678, 10.512], [1.737, 1.59, 8.018], [6.442, 0.328, 14.061], [8.158, 5.497, 5.811], [0.932, 2.723, 5.698], [3.029, 6.828, 6.018], [9.347, 5.332, 9.597], [1.874, 7.324, 11.748], [9.995, 9.21, 8.702], [9.79, 8.251, 9.987], [0.301, 2.092, 11.523], [6.322, 9.556, 6.215], [4.019, 7.942, 6.633], [8.679, 4.283, 8.489], [5.096, 5.658, 10.033], [2.372, 8.558, 10.912], [1.177, 5.092, 6.498], [6.14, 9.698, 7.833], [0.122, 8.522, 5.653], [1.139, 9.126, 15.356], [4.744, 5.787, 8.495], [5.435, 4.437, 5.88], [9.903, 0.354, 8.751], [4.662, 5.836, 11.588], [5.652, 0.36, 5.555], [0.051, 3.935, 6.276], [3.093, 6.181, 11.91], [9.838, 3.474, 7.67], [5.247, 2.795, 10.195], [8.956, 8.503, 7.689], [1.284, 0.94, 10.591], [2.211, 9.075, 14.181], [6.261, 2.2, 9.096], [4.578, 7.365, 8.07], [5.369, 8.294, 5.801], [9.338, 4.465, 5.322], [7.029, 7.833, 11.488], [8.583, 6.984, 5.411], [2.973, 9.179, 6.543], [10.372, 2.673, 9.994], [1.333, 9.26, 6.5], [5.412, 1.902, 7.717], [3.706, 8.881, 14.871], [9.041, 8.372, 6.067], [6.594, 0.44, 16.826], [1.845, 1.586, 6.398], [8.257, 6.743, 11.428], [5.596, 4.886, 7.442], [5.349, 2.871, 11.844], [6.04, 9.787, 9.419], [3.397, 1.702, 5.989], [1.223, 3.021, 12.39], [3.217, 5.222, 8.182], [0.969, 8.95, 8.056], [6.674, 5.241, 5.181], [6.252, 7.454, 22.485], [3.95, 3.956, 17.483], [10.208, 5.716, 22.858], [9.103, 5.73, 19.166], [7.928, 9.158, 17.525], [1.135, 2.25, 19.102], [2.15, 9.212, 22.905], [4.955, 9.203, 22.854], [2.469, 3.956, 21.081], [10.25, 3.968, 20.895], [9.111, 2.277, 19.271], [6.558, 3.984, 16.894], [2.151, 5.706, 22.899], [7.725, 0.458, 21.094], [6.251, 0.455, 22.481], [7.397, 9.208, 22.911], [0.006, 3.977, 18.811], [10.256, 0.459, 20.898], [6.374, 9.271, 18.842], [10.201, 2.219, 22.849], [2.475, 0.457, 21.09], [1.614, 7.805, 13.305], [5.006, 7.449, 20.896], [7.728, 7.462, 21.1], [2.542, 5.684, 17.59], [9.134, 7.476, 17.242], [6.506, 7.467, 16.979], [4.998, 3.954, 20.888], [2.145, 2.211, 22.9], [9.022, 0.461, 17.553], [5.112, 0.442, 18.654], [9.092, 9.097, 19.256], [2.495, 2.227, 17.565], [10.258, 7.473, 20.905], [5.677, 2.652, 14.726], [7.722, 3.963, 21.088], [3.589, 5.706, 21.372], [7.392, 2.208, 22.9], [8.84, 5.712, 21.384], [1.001, 3.96, 22.478], [4.686, 4.044, 15.616], [5.004, 0.45, 20.893], [2.517, 10.417, 13.327], [4.954, 5.699, 22.85], [5.22, 7.512, 18.768], [8.426, 5.68, 15.406], [0.006, 7.419, 18.81], [7.91, 5.703, 17.345], [4.95, 2.207, 22.847], [1.413, 3.98, 17.254], [3.895, 7.38, 17.259], [1.007, 7.462, 22.488], [1.002, 0.46, 22.483], [3.876, 5.742, 19.247], [3.591, 9.207, 21.377], [7.397, 5.705, 22.909], [8.835, 2.212, 21.375], [5.861, 5.378, 14.704], [10.207, 9.22, 22.869], [3.585, 2.208, 21.37], [6.37, 2.181, 18.84], [1.347, 0.645, 17.217], [3.878, 9.275, 19.136], [7.953, 2.222, 17.56], [1.168, 5.71, 19.129], [6.247, 3.956, 22.476], [0.066, 0.448, 18.814], [8.844, 9.212, 21.389], [2.476, 7.459, 21.093], [5.366, 3.999, 18.879], [1.082, 9.146, 18.844], [3.315, 5.608, 15.396], [6.916, 2.854, 12.317], [4.959, 7.199, 15.38], [0.48, 5.33, 14.481], [7.562, 0.715, 12.185], [4.468, 1.611, 12.358], [7.491, 3.9, 14.51], [2.041, 4.352, 13.849], [2.445, 9.232, 17.198], [0.531, 6.489, 11.3], [3.096, 0.017, 11.275], [6.399, 5.729, 18.867], [3.819, 2.095, 19.209], [9.072, 3.912, 17.341], [4.27, 0.955, 14.582], [1.213, 7.142, 17.045], [3.933, 0.659, 16.965], [8.161, 1.885, 15.398], [-0.212, 7.121, 15.228], [3.056, 2.811, 15.141], [7.442, 9.116, 12.304]]}, "notes_on_the_results": {"known_limit": "Where our DFT code holds a lanthanide's 4f shell in the core, it uses pslibrary's PAW files with an added f projector. That projector was set by agreement with VASP, so a repeat in VASP isn't wholly independent. "}, "run_times": ["melt and quench of 2 cells with the learned potential PET-MAD, 64 runs (164 atoms): 2,667 to 5,602 s each on 4 vCPUs (AMD EPYC, Intel Xeon).", "r²SCAN relaxation in our DFT code, 127 runs (164 atoms): 112 to 2,844 s each on 16 vCPUs (AMD EPYC, Intel Xeon).", "HSE06 single point in our DFT code, 4 runs (164 atoms): 563 to 2,771 s each on 16 vCPUs (AMD EPYC, Intel Xeon)."]}